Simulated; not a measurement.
{"formula": "YbBrCl2", "space_group": "C2/m", "property": "effective masses", "method": {"name": "r²SCAN+rVV10 without spin–orbit coupling or phonons, as the bare bands' conductivity masses, averaged over each edge's carriers at 300 K", "program": "The DFT code and BoltzTraP2 26.3.1"}, "notes": ["The layers lie in the ab plane.", "A carrier's mass is the harmonic mean over directions.", "The distance to the next band is the least at one k-point, among the states within 0.1 eV of the edge.", "Spin–orbit coupling on its heavy atoms can change the masses markedly.", "The moments are held in their order, which a real crystal may have lost at 300 K. Another order, even of nearly the same energy, can halve or double a heavy mass.", "Coordinates of k are in the reciprocal axes of the conventional cell.", "The remaining notes are on the crystal's structure and ground state.", "r²SCAN binds trivalent Yb too weakly, by about 0.6 eV for each Yb atom beyond its usual error, and divalent YbCl₂ by 0.4, in our tests against measurement. It also puts Yb's filled 4f levels too high, which narrows the gap of a compound of divalent Yb or closes it.", "Beside the open 4f shell of trivalent Ce, Eu or Yb, the gap in r²SCAN+rVV10 usually opens at the 4f levels, and was 4 to 8 times too narrow in our tests on five oxides.", "r²SCAN+rVV10 can choose the wrong magnetic order, or give one to a crystal that really has none."], "caution": "Some of these results are doubtful; see the notes after them.", "structure": {"cell": {"a": 6.732, "b": 12.005, "c": 6.282, "beta": 109.72}, "sites": [["Yb", "4g", 0, 0.1692, 0], ["Br", "4i", 0.2383, 0, 0.2605], ["Cl", "8j", 0.2481, 0.1787, 0.76]], "relaxed_in": "r²SCAN+rVV10", "starting_structure": "a guess, made by putting other elements into another crystal's structure, and relaxing or resizing it with learned potentials"}, "values": {"electron_mass_mₑ": 16, "electron_masses_by_direction_mₑ": {"at 15° from [101]": 8.2, "along b": 23, "at 11° from [10−1]": 41}, "electron_mass_within_layers_mₑ": 24, "electron_density_of_states_mass_mₑ": 11, "effective_density_of_conduction_states_at_300_K_per_cm3": 8.9e+20, "conduction_bottom_at": "zone-boundary point k = (0, 0, 0.5)", "distance_to_the_next_conduction_band_of_its_spin_eV": 4.51, "hole_mass_mₑ": 2.4, "hole_masses_by_direction_mₑ": {"at 14° from the normal to the bc plane": 1.4, "along b": 2.6, "at 14° from c": 6.2}, "hole_mass_within_layers_mₑ": 2.2, "hole_density_of_states_mass_mₑ": 2.5, "effective_density_of_valence_states_at_300_K_per_cm3": 9.8e+19, "valence_top_at": "Γ", "distance_to_the_next_valence_band_of_its_spin_eV": 0.02}, "ground_state": {"method": "r²SCAN+rVV10", "program": "dft", "energy_above_hull_meV_per_atom": 0, "magnetic_order": "antiferromagnetic"}, "notes_on_the_results": {"notes": ["The gap of these bands, 0.42 eV, is well under HSE06's, 2.94, so their edges may be other states than the real ones, or have other shapes.", "The remaining notes are on the crystal's structure and ground state.", "Learned potentials relaxed some other structures of this formula and put them higher, and DFT didn't calculate them, so one may still be lower."], "on_the_method": {"known_error": "We have no test on magnets or on bands as narrow as its electrons', whose masses depend strongly on the functional, and whose real carriers often hop as small polarons."}}, "run_times": {"this_property": ["r²SCAN+rVV10 single point with band energies, 5 runs (8 atoms, 180 k-points, spin-polarised): from 24 s (bands at 76 k-points) to 59 s (bands at 300 k-points) on 16 vCPUs (AMD EPYC), summing to 3.3 min.", "BoltzTraP2, band interpolation and Boltzmann transport (8 atoms, 10 bands, 425 irreducible k-points): 11 s on 4 vCPUs (AMD EPYC).", "Together these used 54 vCPU-minutes."]}}